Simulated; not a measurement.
{"formula": "Ba3(BO3)As", "space_group": "P6_3/mmc", "property": "point defect", "of": {"defect": "Se on As's site"}, "method": {"name": "r²SCAN supercell at one k-point, searched from several starting structures in PBEsol, relaxed in VASP, given its energies by single points in our DFT code, corrected for its size, and set against HSE06's band edges", "program": "VASP 6.6.1 for the supercells' structures, with our DFT code for their energies, our DFT code for the band edges and the permittivity, and pydefect 0.10.1 for the correction", "known_error": "Twenty donors' levels were 0.15 eV from measured ones on average, but the seven deeper than 0.1 eV were 0.4 off and the worst 1.4; formation energies were 0.5 eV off for Schottky and Frenkel pairs, nearly all in halides, and a like calculation of neutral oxygen vacancies was 0.8 eV off. All those tests but the oxygen vacancies' had VASP's energies for the supercells, and not our DFT code's. The cells weren't relaxed again in our DFT code, which would usually change the energies only slightly."}, "notes": ["Charges from +1 to −1 were calculated, in a supercell of 48 atoms whose images lie 9.6 Å apart. There, at one mean-value k-point, away from Γ, VASP relaxed eight defect structures with PBEsol, and then, with r²SCAN, the best at each charge that the defect held. A relaxation stops, often at its first step in the second functional, once it is predicted to gain under 4 meV more in the first or 8 meV in the second, and that gain is counted. One that runs out of steps may have up to 50 meV left. The size correction (after Kumagai and Oba) uses a static permittivity of 13.6 to 15.2 by axis.", "Only the nearest neighbours are listed, so longer bonds may be left out.", "The remaining notes are on the crystal's structure and ground state.", "The gap in r²SCAN is typically 20 to 30% too narrow, by our tests."], "caution": "Some of these results are doubtful; see the notes after them.", "values": {"host_band_gap_eV": 2.29, "stable_charges": [1, 0], "further_charges_may_be_stable": true, "transition_levels": [{"charges": "+1/0", "above_valence_band_eV": 2.23, "below_conduction_band_eV": 0.06, "kind": "shallow donor"}], "formation_energy_with_fermi_level_at_valence_band_top_eV": {"+1": -1.32, "0": 0.91}, "formation_energy_with_fermi_level_in_mid_gap_eV": -0.18, "growth_for_these_energies": {"favours_the_defect": "most", "chemical_potentials_from_elements_at_0_K_eV": {"Se": -4.48, "As": -3.24}, "in_equilibrium_with": ["solid Ba₃(BO₃)₂ from our own calculations", "solid BaB₆ from the Materials Project", "solid BaO from the Materials Project", "solid BaSe from the Materials Project"]}}, "structure": {"cell": {"a": 5.534, "c": 13.914}, "sites": [["Ba", "2b", 0, 0, 0.25], ["Ba", "4f", "1/3", "2/3", 0.6021], ["B", "2c", "1/3", "2/3", 0.25], ["As", "2a", 0, 0, 0], ["O", "6h", 0.4782, 0.9564, 0.25]], "relaxed_in": "r²SCAN", "starting_structure": "a measured one from the Crystallography Open Database"}, "ground_state": {"method": "r²SCAN", "program": "our DFT code", "energy_above_hull_meV_per_atom": 0, "magnetic_order": "none"}, "notes_on_the_results": {"notes": ["Aligned by the mean electrostatic potential, HSE06's valence-band top lies 0.30 eV below r²SCAN's, and its conduction-band bottom 0.20 eV above r²SCAN's, whose gap is 1.80 eV with the supercell's settings. Unless it is said below, a deep level stays put while those edges move, so its depth changes by that edge's shift.", "The formation energies and levels are from single points in our DFT code with r²SCAN, at the same k-point, on the structures that VASP relaxed: the perfect cell's and the defect's at a charge of +1. The elements' energies are our DFT code's too, as the chemical potentials are. The structures, the spins, the orbitals that decide which states count and the band masses are VASP's. So are r²SCAN's own gap and band edges above.", "The level (+1/0) is shallow: no deeper state of its electron was found by a search that began in PBEsol, and a hydrogen-like model with a calculated band mass of 0.94 free-electron masses binds it by roughly 0.064 eV.", "At a charge of +1, it has 8 Ba at 3.55 Å, where As had 8 Ba at 3.49 Å.", "At a charge of −1 the extra electrons spread widely from each of the search's usual starting structures that settled in PBEsol, whose conduction band lies too low. So four distorted starting structures were relaxed again at a k-point where that band lies 0.15 eV higher. None gave a settled structure with those electrons localised in the gap. A DX centre isn't ruled out.", "O₂ is taken as no richer than at 1000 K and 1 bar, and all else is at 0 K. With the Fermi level less than 1.32 eV above the valence-band top its energy is below zero, so it would form until it had pushed the Fermi level back."]}, "run_times": {"this_property": ["Our DFT code, r²SCAN single point, 3 runs: from 8 s (16 atoms, 32 k-points) to 24 s (48 atoms, 1 k-point, charged cell) on 4 vCPUs, summing to 44 s.", "Our DFT code, HSE06 single point with band energies (16 atoms, 32 k-points, bands at 1 k-point): 52 s on 16 vCPUs (AMD EPYC).", "Our DFT code, r²SCAN single point with band energies (16 atoms, 81 k-points, bands at 4 k-points): 14 s on 4 vCPUs (AMD EPYC).", "Our DFT code, r²SCAN DFPT Γ-point phonons, permittivity and Born charges with their ground state (16 atoms, 50 k-points, further k-points of its own for the field's response): 59 s on 16 vCPUs (AMD EPYC).", "pydefect, finite-size charge corrections, 7 runs: 2 to 3 s each on 4 vCPUs (AMD EPYC), summing to 16 s.", "Its runs, timed or not, include those on the perfect crystal, and any on an element, but not those behind its hull of competing phases."]}}